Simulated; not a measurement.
{"formula": "Ba2AgAuP2", "space_group": "P-6m2", "property": "surface energy and work function", "of": {"face": "(0 0 0 1)", "terminations": ["half a plane of Ba, with AgP at 2.24 Å beneath it as cut", "half a plane of Ba, with AuP at 2.24 Å beneath it as cut"]}, "method": {"name": "r²SCAN+rVV10 on a slab", "program": "dft", "known_error": "In our r²SCAN tests, work functions were 0.2 eV too low on average and up to 0.7 (37 faces of 16 crystals), and five elements' mean surface energies within 21% of measurement; compounds' are untested."}, "notes": ["The surface stress is rough: in our test on one face of a metal, it went from 0.8 to 1.9 N/m with the mesh and the thickness.", "The cut leaves half of one plane on each side, and a face that ends in a whole plane can have very different values.", "The cut breaks 17.5 Ba–P (3.40 to 3.41 Å), 8.8 Ba–Ag (3.41 Å) and 8.8 Ba–Au (3.40 Å) bonds per nm², for the two new faces together.", "The slab's two sides differ, so its energy and stress are their means, and any pair of numbers is in the order of the terminations.", "The slab is bare and stoichiometric. A learned potential (PET-OMat) chose its cut and starting positions, from which r²SCAN+rVV10 relaxed it, with its middle held. A reconstruction may have been missed, and no other thickness was tried.", "The values leave out spin–orbit coupling."], "caution": "Some of these results are doubtful; see the notes after them.", "values": {"mean_surface_energy_J_per_m2": 1.05, "work_function_eV": [1.62, 1.69], "mean_tensile_surface_stress_averaged_over_directions_N_per_m": 0.6, "outer_atoms_move_out_from_slab_middle_A": [{"Ba": -0.37}, {"Ba": -0.36}]}, "structure": {"cell": {"a": 4.445, "c": 8.951}, "sites": [["Ba", "2g", 0, 0, 0.2501], ["Ag", "1c", "1/3", "2/3", 0], ["Au", "1f", "2/3", "1/3", 0.5], ["P", "1d", "1/3", "2/3", 0.5], ["P", "1e", "2/3", "1/3", 0]], "relaxed_in": "r²SCAN+rVV10", "starting_structure": "a calculated one from the Open Quantum Materials Database", "slab": {"atoms": 24, "thickness_A": 17.9, "surface_cell": {"a": 4.45, "b": 7.7, "gamma": 90.0}}}, "ground_state": {"method": "r²SCAN+rVV10", "program": "dft", "energy_above_hull_meV_per_atom": 1, "magnetic_order": "none"}, "notes_on_the_results": {"notes": ["Those differ slightly, which adds to the error of any difference between the runs, and can by itself fail a check."]}, "run_times": {"this_property": ["The learned potential PET-OMat, first guess at the structure, which DFT may not use (6 atoms): 8 s on 4 vCPUs (AMD EPYC).", "The learned potential PET-OMat, screening and relaxations of candidate slabs, 3 runs (at most 112 atoms): from 19 s (1 face) to 2.5 min (13 faces) on 16 vCPUs (AMD EPYC), summing to 3.8 min.", "r²SCAN+rVV10 relaxation in a fixed cell, 3 runs (cell with vacuum): from 88 s (24 atoms, 36 k-points, 6 steps) to 2.9 min (48 atoms, 20 k-points, 7 steps) on 16 vCPUs (AMD EPYC), summing to 5.9 min.", "r²SCAN+rVV10 single point, 5 runs: from 38 s (12 atoms, 798 k-points) to 2.6 min (48 atoms, 42 k-points, cell with vacuum) on 16 vCPUs (AMD EPYC), summing to 6.1 min.", "r²SCAN+rVV10 single point, 2 runs (6 atoms): 1.9 min (1,495 k-points) and 1.9 min (1,482 k-points) on 4 vCPUs (AMD EPYC).", "r²SCAN+rVV10 single point with band energies, 2 runs (cell with vacuum): 92 s (30 atoms, 65 k-points, bands at 21 k-points) and 3.4 min (48 atoms, 42 k-points, bands at 17 k-points) on 16 vCPUs (AMD EPYC).", "r²SCAN+rVV10 relaxation in a fixed cell (24 atoms, 45 k-points, cell with vacuum, 7 steps): 6.3 min on 16 vCPUs (AMD EPYC).", "r²SCAN+rVV10 single point (24 atoms, 104 k-points, cell with vacuum): 4.3 min on 16 vCPUs (Intel Xeon).", "Together these used 8.6 vCPU-hours.", "These runs were for 4 cuts of its faces together."]}}